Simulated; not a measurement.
{"formula": "MgCdTe2", "space_group": "Amm2", "property": "surface energy and band edges", "of": {"face": "(0 1 1)", "terminations": ["2 Te, with MgCd at 0.91 Å beneath it as cut", "Cd, with Te at 0.87 Å beneath it as cut"]}, "method": {"name": "r²SCAN+rVV10 on a slab", "program": "dft"}, "notes": ["The cut breaks 2.7 Cd–Te (2.80 Å) bonds per nm², for the two new faces together.", "The slab's two sides differ, so its energy and stress are their means, and any pair of numbers is in the order of the terminations.", "The slab is bare and stoichiometric. A learned potential (PET-OMat) chose its cut.", "The values leave out spin–orbit coupling.", "The remaining notes are on the crystal's structure and ground state.", "The gap in r²SCAN+rVV10 is typically 20 to 30% too narrow, by our tests.", "With spin–orbit coupling a gap in r²SCAN+rVV10 is usually too narrow, so it needn't be nearer the real one than the gap without."], "caution": "Some of these results are doubtful; see the notes after them.", "structure": {"cell": {"a": 4.646, "b": 9.172, "c": 12.755}, "sites": [["Mg", "2a", 0, 0, 0], ["Mg", "2a", 0, 0, 0.2619], ["Cd", "4e", 0.5, 0.246, 0.5106], ["Te", "2b", 0.5, 0, 0.3804], ["Te", "2b", 0.5, 0, 0.8739], ["Te", "4d", 0, 0.2512, 0.1382]], "relaxed_in": "r²SCAN+rVV10", "starting_structure": "a calculated one from the Alexandria database", "slab": {"atoms": 24, "thickness_A": 22.3, "surface_cell": {"a": 4.65, "b": 7.86, "gamma": 90.0}}}, "values": {"mean_surface_energy_J_per_m2": null, "ionisation_energy_eV": null, "electron_affinity_eV": null}, "ground_state": {"method": "r²SCAN+rVV10", "program": "dft", "energy_above_hull_meV_per_atom": 71, "magnetic_order": "none"}, "notes_on_the_results": {"notes": ["As cut, the slab has an electric field inside, from a polar cut or from charge that passes between its sides, and it wasn't relaxed. Another termination of this face needn't have one. Such a field tilts a slab's levels, and makes its energy depend on its thickness. So its figures are unreliable, and none is given as a value.", "The remaining notes are on the crystal's structure and ground state.", "Another structure of this formula, one from the Materials Project in space group R3m, lies 68 meV per atom below the crystal."], "on_the_method": {"known_error": "None applies, since it gives no value."}}, "run_times": {"this_property": ["The learned potential PET-OMat, first guess at the structure, which DFT may not use (8 atoms): 8 s on 4 vCPUs (Intel Xeon).", "The learned potential PET-OMat, screening and relaxations of candidate slabs, 3 runs (at most 128 atoms): from 41 s (1 face) to 4.3 min (13 faces) on 16 vCPUs, summing to 5.7 min.", "r²SCAN+rVV10 relaxation in a fixed cell, 6 runs (cell with vacuum): from 31 s (32 atoms, 4 k-points, 6 steps) to 2.0 min (32 atoms, 6 k-points, 16 steps) on 16 vCPUs (AMD EPYC), summing to 6.5 min.", "r²SCAN+rVV10 single point, 7 runs: from 12 s (8 atoms, 60 k-points) to 61 s (24 atoms, 10 k-points, cell with vacuum) on 4 vCPUs (AMD EPYC), summing to 3.2 min.", "r²SCAN+rVV10 single point, 13 runs: from 18 s (24 atoms, 15 k-points, cell with vacuum) to 1.7 min (48 atoms, 36 k-points, cell with vacuum) on 16 vCPUs, summing to 11 min.", "r²SCAN+rVV10 single point with band energies, 2 runs (cell with vacuum): 75 s (48 atoms, 9 k-points, bands at 12 k-points) and 91 s (40 atoms, 10 k-points, bands at 18 k-points) on 16 vCPUs (AMD EPYC).", "r²SCAN+rVV10 single point with band energies (8 atoms, 45 k-points, bands at 1 k-point): 10 s on 4 vCPUs (AMD EPYC).", "HSE06 single point with band energies (8 atoms, 45 k-points, bands at 3 k-points): 26 s on 16 vCPUs (AMD EPYC).", "HSE06 single point, 2 runs (cell with vacuum): 49 s (24 atoms, 3 k-points) and 80 s (32 atoms, 4 k-points) on 16 vCPUs (AMD EPYC).", "Together these used 7.9 vCPU-hours.", "These runs were for 4 cuts of its faces together."]}}